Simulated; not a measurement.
{"formula": "RbYSnCl6", "space_group": "P312", "property": "band gap", "method": {"name": "HSE06, without phonons or spin–orbit coupling, but for the values that name the coupling", "program": "dft"}, "notes": ["HSE06's band edges were sought on its k-mesh, at points where the ground state's bands lie at or near their edges, and where its own levels pointed to a narrower gap. So a place that symmetry doesn't fix is usually taken from those bands, and is only rough.", "The change that spin–orbit coupling makes to the gap is from HSE06 made self-consistent with it.", "Coordinates of k are in the reciprocal axes of the conventional cell."], "values": {"band_gap_eV": 4.78, "gap_type": "indirect", "valence_top_at": "near k = (0.67, −0.33, 0.24)", "conduction_bottom_at": "A", "least_direct_gap_eV": 4.82, "least_direct_gap_at": "near k = (0.67, −0.33, 0.21)", "band_gap_with_spin_orbit_eV": 4.59, "gap_type_with_spin_orbit": "direct, or nearly so", "least_direct_gap_with_spin_orbit_eV": 4.59}, "structure": {"cell": {"a": 7.216, "c": 6.638}, "sites": [["Rb", "1a", 0, 0, 0], ["Y", "1d", "1/3", "2/3", 0.5], ["Sn", "1f", "2/3", "1/3", 0.5], ["Cl", "6l", 0.0198, 0.3829, 0.2711]], "relaxed_in": "r²SCAN+rVV10", "starting_structure": "a calculated one from the Alexandria database"}, "ground_state": {"method": "r²SCAN+rVV10", "program": "dft", "energy_above_hull_meV_per_atom": 53, "band_gap_eV": 4.18, "band_gap_with_spin_orbit_eV": 3.97, "magnetic_order": "none"}, "notes_on_the_results": {"on_the_method": {"known_error": "In our tests on ten ionic halides to which it gave 4 to 6 eV, HSE06 was 1.1 to 2.6 eV narrower than the measured band gap."}}, "run_times": {"this_property": ["HSE06 single point with band energies, 2 runs (9 atoms, 3×3×3 k-mesh): 11 s (bands at 5 k-points) and 11 s (bands at 3 k-points) on 16 vCPUs (AMD EPYC).", "HSE06+SOC single point with band energies (9 atoms, 3×3×3 k-mesh, bands at 3 k-points): 2.3 min on 16 vCPUs (AMD EPYC).", "Together these used 43 vCPU-minutes."]}}